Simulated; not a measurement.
{"material": "amorphous La₅₀Si₂₈Al₂₂ oxide", "family": "silicate, aluminate and oxynitride glasses", "design": {"Al": 22, "Mg": 0, "Sr": 0, "La": 50, "Y": 0, "Sc": 0, "Ta": 0, "Ti": 0, "nitrogen": 0}, "nominal_atomic_percent": {"La": 18.94, "Si": 10.61, "Al": 8.33, "O": 62.12}, "method": "A learned potential (a NEP fitted to r²SCAN) cooled 16 melts of about 398 atoms from 3480 K at 7 K/ps in LAMMPS. Anions were kept from pairing in the melts, and any percentage of N in the name is of the anions. The densities and neighbours are the potential's, at 300 K, over the 16 that stayed amorphous. The mean coordination counts the anions around a cation, which lie within 2.4 Å of Al, 3.2 Å of La and 2.1 Å of Si. The neighbours are counted in the same way. The rest are means over small cells, which the potential quenched faster. r²SCAN in the DFT code relaxed the atoms without spin, in a cell whose volume the potential had set, and HSE06 was run on the result. A gap lies between a cell's highest filled and lowest empty levels at Γ, so tail and defect states count. The formation energy is from the elements' crystals and O₂ and N₂ molecules, with no correction. The quench is many orders of magnitude faster than any real melt's, and the glass has no hydrogen or pores, so a deposited film may be denser or lighter. This composition may crystallise or unmix when it is really melted.", "check_against_measurements": {"summary": "This method's density was compared with 56 measurements on bulk silicate, aluminate and oxynitride glasses, of which 23 were new after the potential's last refit. It was 4% low on average and 11% low at worst, in the only glass with Ta, and a change between two glasses was off by 3.7% (root mean square). Only one glass had Ti, and every one with nitrogen also had Mg, Sr, Sc, Y or La. The number density is the same quantity over the known mean mass, so it has the same errors. No deposited film was compared, and nor was any gap, formation energy or coordination number.", "properties": {"density": {"bar": "met", "least_change_taken_as_resolved": "8%"}, "number density": {"bar": "met", "least_change_taken_as_resolved": "8%"}}}, "density_g_per_cm3": {"mean": 4.7, "standard_error": 0.014}, "atoms_per_nm3": {"mean": 68.261, "standard_error": 0.2}, "mean_coordination": {"mean": 5.646, "standard_error": 0.019}, "formation_energy_ev_per_atom": {"mean": -3.391, "standard_error": 0.005}, "r2scan_gap_ev": {"mean": 4.417, "standard_error": 0.064}, "hse06_gap_ev": {"mean": 5.515, "standard_error": 0.066}, "each_glass_density_g_per_cm3": [4.63, 4.639, 4.695, 4.726, 4.735, 4.709, 4.693, 4.713, 4.71, 4.632, 4.593, 4.769, 4.701, 4.789, 4.691, 4.775], "neighbours": {"Al": {"O": {"number": 4.154, "distance_angstrom": 1.789}}, "La": {"O": {"number": 7.224, "distance_angstrom": 2.571}}, "Si": {"O": {"number": 4.003, "distance_angstrom": 1.637}}}, "small_cells": {"asked": 6, "relaxed": 6, "with_hse06": 6, "whose_relaxation_ended_early": 0, "with_crystalline_order": 0}, "run_times": ["a learned potential's quench at 7 K/ps in LAMMPS, 4 melts to a run, 4 runs (399 to 404 atoms): 3,687 to 3,873 s each on 4 vCPUs (Intel Xeon).", "a learned potential's quench of 6 small cells in LAMMPS (79 atoms): 157 s on 4 vCPUs (AMD EPYC).", "r²SCAN relaxation, 6 runs (79 to 82 atoms): 35 to 109 s each on 16 vCPUs (AMD EPYC, Intel Xeon).", "r²SCAN single point, 6 runs (79 to 82 atoms): 6 to 12 s each on 16 vCPUs (AMD EPYC).", "HSE06 single point, 6 runs (79 to 82 atoms): 14 to 19 s each on 16 vCPUs (AMD EPYC)."]}